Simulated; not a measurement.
{"formula": "Co2ZrAl", "space_group": "Fm-3m", "property": "surface energy and work function", "of": {"face": "(1 1 1)", "termination": "half a plane of Zr, with Co at 0.88 Å beneath it as cut"}, "method": {"name": "r²SCAN on a slab", "program": "dft", "known_error": "In our r²SCAN tests on four faces of Fe and Ni, work functions were 0.25 to 1.0 eV too low, and Fe's mean surface energy matched measurement; other magnets' are untested."}, "notes": ["The slab was started in the crystal's magnetic order, and no other was tried at the face.", "The surface stress is rough: in our test on one face of a metal, it went from 0.8 to 1.9 N/m with the mesh and the thickness.", "The moments are sizes, for each element's outermost atoms, however deep those lie. Each is within a sphere whose radius is about 0.4 of its atom's shortest bond, so a change in that bond at the face changes the value by that alone.", "The cut leaves half of one plane on each side, and a face that ends in a whole plane can have very different values.", "The slab is bare and stoichiometric. A learned potential (PET-OMat) chose its cut and starting positions, from which r²SCAN relaxed it. A reconstruction may have been missed, and no other thickness was tried.", "The remaining notes are on the crystal's structure and ground state.", "r²SCAN can give a metal moments that are too large, or that the real one lacks, and can choose the wrong order."], "caution": "The crystal's structure or ground state is in some doubt; see the notes after the results.", "values": {"surface_energy_J_per_m2": 2.65, "work_function_eV": 3.01, "tensile_surface_stress_averaged_over_directions_N_per_m": 2.8, "outer_atoms_move_out_from_slab_middle_A": {"Zr": -0.09}, "moment_within_spheres_of_topmost_atoms_μB": {"Co": {"least": 0.83, "greatest": 1.68}}, "their_moment_within_spheres_in_the_crystal_μB": {"Co": 1.26}}, "structure": {"cell": {"a": 6.08}, "sites": [["Co", "8c", 0.25, 0.25, 0.25], ["Zr", "4a", 0, 0, 0], ["Al", "4b", 0.5, 0.5, 0.5]], "relaxed_in": "r²SCAN", "starting_structure": "a calculated one from the Materials Project", "slab": {"atoms": 48, "thickness_A": 10.5, "surface_cell": {"a": 4.34, "b": 14.74, "gamma": 90.0}}}, "ground_state": {"method": "r²SCAN", "program": "dft", "energy_above_hull_meV_per_atom": 0, "magnetic_order": "antiferromagnetic"}, "notes_on_the_results": {"notes": ["The cut breaks 25.0 Co–Zr (2.63 Å), 18.7 Co–Co (2.98 to 3.07 Å), 18.7 Zr–Al (2.98 to 3.07 Å) and 12.5 Co–Al (2.63 Å) bonds per nm², for the two new faces together.", "Another cut of this face gives 2.5 J/m², as the mean of its two sides.", "Another cut of this face gives 2.59 J/m², as the mean of its two sides.", "The remaining notes are on the crystal's structure and ground state.", "In its magnetic order, a distortion strains the crystal by up to 2.1%, which is averaged out in the structure that is given."]}, "run_times": {"this_property": ["The learned potential PET-OMat, first guess at the structure, which DFT may not use (8 atoms): 8 s on 4 vCPUs (Intel Xeon).", "The learned potential PET-OMat, screening and relaxations of candidate slabs, 3 runs (at most 96 atoms): from 28 s (1 face) to 1.9 min (8 faces) on 16 vCPUs (AMD EPYC), summing to 3.0 min.", "r²SCAN relaxation in a fixed cell, 6 runs (spin-polarised, cell with vacuum): from 23 s (16 atoms, 81 k-points, 5 steps) to 2.9 min (48 atoms, 27 k-points, 6 steps) on 16 vCPUs (AMD EPYC), summing to 9.0 min.", "r²SCAN single point, 11 runs (spin-polarised): from 13 s (16 atoms, 891 k-points) to 3.2 min (24 atoms, 104 k-points, cell with vacuum) on 16 vCPUs (AMD EPYC), summing to 13 min.", "Together these used 6.8 vCPU-hours.", "These runs were for 6 cuts of its faces together."]}}